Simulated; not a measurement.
{"formula": "Eu2O2(SO4)", "space_group": "C2/c", "property": "sound speeds, the Debye temperature, and rough estimates of the thermal conductivity", "method": {"name": "Christoffel's equation for sound, starting from the crystal as relaxed in vdW-DF-cx", "program": "VASP 6.6.1", "in_general": "The elastic constants, from strained cells in the ground state's own method, give the speeds and the Debye temperature. Cahill's model gives the conductivity of a glass, and Slack's formula a rough one for the crystal, with no scattering calculated and the anharmonicity guessed from Poisson's ratio. In our test on 51 measured crystals, with r²SCAN's elastic constants, Slack's was typically off by a factor of 2.6, either way. The ground state's own program gives the stresses. Our own scripts fit the elastic constants to them, and apply the published formulas.", "caveats": ["The ground state's runs didn't search the filling of the open d or f shell, so a state of lower energy, perhaps with a gap, may have been missed."]}, "values": {"longitudinal_sound_speed_of_a_polycrystal_in_km/s": null, "shear_sound_speed_of_a_polycrystal_in_km/s": null, "Debye_mean_of_the_sound_speeds_in_km/s": null, "highest_sound_speed_in_any_direction_in_km/s": null, "lowest_sound_speed_in_any_direction_in_km/s": null, "acoustic_impedance_of_a_polycrystal_in_MRayl": null, "Debye_temperature_from_the_elastic_constants_in_K": null, "least_lattice_thermal_conductivity_at_300_K_by_Cahill's_model_in_W/(m_K)": null, "lattice_thermal_conductivity_at_300_K_by_Slack's_formula_in_W/(m_K)": null}, "structure": {"cell": {"a": 13.599, "b": 4.211, "c": 8.16, "beta": 107.83}, "sites": [["Eu", "8f", 0.1699, 0.0098, 0.0844], ["S", "4e", 0, 0.4454, 0.25], ["O", "8f", 0.001, 0.2359, 0.3989], ["O", "8f", 0.0948, 0.3565, 0.7968], ["O", "8f", 0.2448, 0.4808, 0.6224]], "relaxed_in": "vdW-DF-cx", "starting_structure": "a measured one from the Crystallography Open Database"}, "notes_on_the_results": {"notes": ["Sound, from the elastic constants by VASP's vdW-DF-cx: not settled, since a strained cell's calculation failed."]}, "run_times": {"this_calculation": ["The learned potential PET-OMat, finite-difference Hessian to precondition DFT's relaxation, 5 runs (18 atoms): 13 to 15 s each on 4 vCPUs (AMD EPYC), summing to 67 s.", "VASP, vdW-DF-cx relaxation in a fixed cell for the elastic constants, 4 runs (18 atoms, 1,008 k-points, spin-polarised): from 2.3 h (3 steps) to 3.1 h (4 steps) on 32 vCPUs, summing to 11 h.", "VASP, vdW-DF-cx relaxation in a fixed cell for the elastic constants, unfinished (18 atoms, 1,008 k-points, spin-polarised): 5.0 h on 32 vCPUs (AMD EPYC).", "Together these used 505 vCPU-hours."]}}